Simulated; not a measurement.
{"formula": "Li3PaPu2Te6", "space_group": "C2/m", "property": "magnetic ground state among collinear orders", "method": {"name": "r²SCAN+rVV10", "program": "dft", "known_error": "On compounds of Ce, Yb and the actinides in our tests, it told rightly whether a magnet has a net moment or is an antiferromagnet in 29 of 41, and gave moments to 30 of 43 that have no magnetic order."}, "notes": ["The moments are spins alone, and a site's is that within a sphere whose radius is about 0.4 of its atom's shortest bond.", "A label such as Te1 counts that element's sites, in the structure's order.", "The values with spin–orbit coupling rest on a further run, with no atom moved and the spins started along c. All the others leave it out. A small change in an actinide's spin doesn't show that the coupling matters little.", "The polarisation is averaged over about 0.1 eV.", "Few compounds of Pa have been made, so a missing competing phase is likelier than usual.", "A partly filled 5f shell has several states in r²SCAN, and a calculation can end in one that is up to 0.1 eV per atom above the lowest, with another gap and another ranking of the magnetic orders. In our tests, r²SCAN's volumes for metals with moments on uranium, plutonium or americium ran from 6% too small to 15% too large.", "The moments on protactinium and plutonium are the spins alone, without the orbital moment, which opposes the spin and is usually as large or larger. The real moments on protactinium and plutonium, and their order, may be quite different, and in many such metals they vanish. With five 5f electrons plutonium's real moment is about 1 μB at most, and with six it is zero, so a larger spin here doesn't mean a larger real moment.", "r²SCAN+rVV10 can give a metal moments that are too large, or that the real one lacks, and can choose the wrong order."], "caution": "Some of these results are doubtful; see the notes after them.", "structure": {"cell": {"a": 7.681, "b": 13.265, "c": 7.461, "beta": 109.99}, "sites": [["Li", "2a", 0, 0, 0], ["Li", "4g", 0, 0.3343, 0], ["Pa", "2d", 0, 0.5, 0.5], ["Pu", "4h", 0, 0.1659, 0.5], ["Te", "4i", 0.2607, 0, 0.7591], ["Te", "8j", 0.2502, 0.3366, 0.7602]], "relaxed_in": "r²SCAN+rVV10", "starting_structure": "a calculated one from the Alexandria database"}, "values": {"magnetic_order": "ferromagnetic", "kind_of_order_is_decided_in_this_method": true, "net_moment_μB_per_formula_unit": 12.0, "magnetisation_T": 0.39, "site_moments_μB": {"Pa": 1.17, "Pu": 5.19, "Te1": -0.06, "Te2": -0.06}, "spin_polarisation_at_fermi_level_percent": 100, "whole_band_gap_of_the_insulating_spin_eV": 1.97, "with_spin_orbit": {"sizes_of_spin_moments_μB": {"Pa": 1.08, "Pu": 4.99}, "net_spin_moment_μB_per_formula_unit": 11.62}, "without_it_on_the_same_k_points": {"sizes_of_spin_moments_μB": {"Pa": 1.16, "Pu": 5.2}, "net_spin_moment_μB_per_formula_unit": 12.0}, "list_of_orders": [{"order": "parallel spins with another filling of the orbitals", "energy_meV_per_magnetic_atom": -32}, {"order": "spins opposed in 2/3 of the Pu–Pu pairs at 4.43 Å, 1/3 of the Pa–Pu pairs at 4.43 Å and half of the Pu–Pu pairs at 7.44 Å", "energy_meV_per_magnetic_atom": -17.4}, {"order": "spins opposed in 2/3 of the Pu–Pu pairs at 4.43 Å, 1/3 of the Pa–Pu pairs at 4.43 Å and 1/4 of the Pu–Pu pairs at 7.44 Å", "energy_meV_per_magnetic_atom": -17.3}, {"order": "parallel spins", "energy_meV_per_magnetic_atom": 0}, {"order": "spins opposed in all of the Pu–Pu pairs at 4.43 Å, half of the Pa–Pu pairs at 4.43 Å and half of the Pu–Pu pairs at 7.44 Å", "energy_meV_per_magnetic_atom": 28}]}, "ground_state": {"method": "r²SCAN+rVV10", "program": "dft", "energy_above_hull_meV_per_atom": 25}, "notes_on_the_results": {"notes": ["By their coarse meshes of k-points, the list's energies can be several meV off.", "This is the lowest state found from 18 collinear starts. The list's distances and energies, per Pa or Pu atom, are from rougher runs with fewer k-points, on the structure relaxed from parallel spins. With the two compared states relaxed and with the full k-points, the best other state lies 16.0 meV per Pa or Pu atom higher. The list leaves out further states, from −16.5 up.", "The ground state's Fermi level lies less than 0.1 eV above a gap of about 0.3 eV, with 1 electron between them for every 12 atoms. It is a half-metal, with its gap in the minority spin. DFT can miss strong correlation in the 5f bands of protactinium and plutonium, so the real states at the Fermi level may be quite different."]}}